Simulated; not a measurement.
{"formula": "La5Ir2", "space_group": "C2/c", "property": "dilute substitutional solute", "of": {"solute": "Mn"}, "method": {"name": "r²SCAN supercell, relaxed in a fixed cell and corrected for its strain", "program": "dft", "known_error": "In pure non-magnetic metals, plain r²SCAN missed 22 measured heats of solution by 0.13 eV on average and up to 0.5, 32 changes of volume by 0.6 Å³ and up to 3.8, with transition metals' the worst, and 18 bindings with a vacancy by 0.07 eV and up to 0.2, and all three heats at saturation were 0.3 to 0.7 eV too high; no compound was checked; no magnet was checked in this functional."}, "notes": ["One atom of Mn took the place of one of Ir or La in a ferromagnetic supercell of 56 atoms that repeats every 10.1 Å, and the atoms were relaxed in the fixed cell. Each of four unlike sites was calculated.", "An element's sites are numbered in the order in which the structure lists them.", "The values leave out spin–orbit coupling."], "caution": "Some of these results are doubtful; see the notes after them.", "values": {"replaces": "Ir", "heat_of_solution_from_its_element_eV": 0.48, "chemical_potential_of_the_replaced_atom_for_that_heat_from_its_element_eV": -2.08, "heat_of_solution_at_saturation_eV": 0.5, "change_of_volume_Å3_per_solute_atom": 5.3, "solute_moment_μB": -3.8}, "structure": {"cell": {"a": 17.014, "b": 6.845, "c": 7.393, "beta": 94.97}, "sites": [["La", "4e", 0, 0.0736, 0.25], ["La", "8f", 0.0912, 0.3935, 0.9095], ["La", "8f", 0.2157, 0.064, 0.3294], ["Ir", "8f", 0.1126, 0.2097, 0.5812]], "relaxed_in": "r²SCAN", "starting_structure": "a calculated one from the Materials Project"}, "ground_state": {"method": "r²SCAN", "program": "dft", "energy_above_hull_meV_per_atom": 0, "magnetic_order": "ferromagnetic", "kind_of_order_is_decided_in_this_method": false}, "notes_on_the_results": {"notes": ["Its heat of solution on Ir is 0.48 eV, counted from antiferromagnetic δ-Mn (space group Im-3m, lower in r²SCAN than its usual form). That is for the growth of the host that favours the solute most, with a chemical potential, counted from the element at 0 K, of −2.08 eV for Ir, in equilibrium with solid La₃Ir from the Materials Project. The heat would be 0.81 eV on La2, 0.90 eV on La3 and 0.99 eV on La1, in the growth that favours each. So those differences needn't be site preferences. The Mn prefers the site of Ir to that of La2 by 0.38 eV where the host is grown poorest in Ir, and the site of Ir to that of La2 by 0.21 eV where it is poorest in La. At saturation the heat on Ir is 0.50 eV, with chemical potentials, counted from the elements at 0 K, of −0.02 eV for Mn and −2.08 eV for Ir, in equilibrium with solid La₃Ir from the Materials Project and solid LaMn₅ (structure by analogy). That heat depends on how stable solid LaMn₅ really is, for which only a predicted structure was used. The higher the heat at saturation, the less dissolves.", "With the Mn on Ir, relaxing moves the nearest atoms: 7 La by 0.01 to 0.21 Å outwards. The Mn ends 0.20 Å off the site, and as nearest neighbours has 7 La at 2.97 to 3.31 Å. By the cell's stress and the host's bulk modulus, each atom of Mn would swell the crystal by 5.3 Å³, or 17% of a mean atom's volume. The Mn has a moment of 3.81 μB, against the host's. It changes the crystal's net moment by −4.39 μB.", "On La2 the Mn would change the volume by −12.8 Å³, has a moment of 4.27 μB against the host's, and has 2 Ir at 2.68 Å. On La3 it would change the volume by −13.1 Å³, has a moment of 4.32 μB against the host's, and has 3 Ir at 2.69 to 3.95 Å and 9 La at 3.36 to 3.86 Å. On La1 it would change the volume by −14.3 Å³, has a moment of 4.38 μB against the host's, and has 4 Ir at 2.87 to 3.04 Å and 2 La at 3.41 Å.", "No site between the atoms was calculated. Each cell was relaxed again after the Mn had been pushed 0.3 Å off its place, so that no symmetry could hold it. That gained no more than 0.02 eV. A lower form may still have been missed. Zero-point motion and the entropy of vibrations are left out.", "The real host may have no moments, and any that they induce on the solute would then be false too.", "The remaining notes are on the crystal's structure and ground state.", "The magnetic order is undecided, since the lowest states are too close to rank with confidence. DFT often gives a metal weak moments that the real one lacks, so this one's may not be real."]}, "run_times": {"this_property": ["Choice of a supercell: 2 s on 16 vCPUs (AMD EPYC).", "r²SCAN single point, 11 runs (spin-polarised): from 6.1 min to 15 min (both of those: 56 atoms, 12 k-points) on 16 vCPUs (AMD EPYC), summing to 1.8 h.", "r²SCAN single point, 7 runs (56 atoms, 96 k-points, spin-polarised): 14 to 42 min each on 32 vCPUs (AMD EPYC), summing to 2.5 h.", "r²SCAN relaxation in a fixed cell, 13 runs (56 atoms, 12 k-points, spin-polarised): from 8.5 min (5 steps) to 19 min (6 steps) on 16 vCPUs (AMD EPYC), summing to 2.9 h.", "Together these used 155 vCPU-hours.", "Its runs, timed or not, include those on the perfect crystal, but not any shared ones behind its elements' energies and its competing phases."]}}